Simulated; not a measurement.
{"material": "amorphous Zr₆₇Al₃₃ oxide", "nominal_atomic_percent": {"Al": 11.64, "O": 64.73, "Zr": 23.63}, "how_its_cells_were_made": "The learned potential PET-MAD-S 1.6 cooled 6 melts of about 102 atoms (starting temperature 3600 to 3900 K) at 79 to 87 K/ps, with its pressure corrected to DFT's, to 45% of their starting temperature, and then to 300 K in a few ps. VASP, in r²SCAN+rVV10 without spin, then relaxed each glass's atoms and volume at 0 K. Springs kept the hot anions from pairing. So fast a quench leaves more disorder than a real glass has, and the composition may really crystallise or unmix.", "cell": "Number 2 of 6. One cell's values scatter about the glass's.", "atoms_in_the_cell": {"Al": 12, "O": 66, "Zr": 24}, "structure": {"method": "A learned potential's quench, last relaxed in r²SCAN+rVV10 by our DFT code.", "cubic_cell_side_angstrom": 10.695, "positions_angstrom": {"Al": [[6.8, 6.98, 9.56], [7.84, 4.97, 5.61], [10.32, 5.46, 2.91], [0.6, 2.5, 0.91], [5.63, 1.29, 1.77], [8.5, 1.59, 5.9], [1.1, 7.35, 0.46], [9.71, 7.04, 9.02], [5.64, 2.81, 5.05], [7.85, 6.55, 3.0], [1.98, 4.8, 1.14], [5.63, 7.72, 1.86]], "O": [[7.48, 6.57, 4.95], [9.77, 9.5, 4.73], [1.07, 3.38, 7.39], [0.27, 10.34, 8.9], [4.83, 8.55, 3.27], [8.53, 5.07, 2.32], [9.23, 0.43, 7.01], [4.66, 8.69, 6.14], [2.31, 3.12, 4.93], [4.66, 3.53, 3.66], [9.25, 8.05, 7.63], [1.11, 0.88, 0.61], [1.98, 5.42, 6.3], [10.0, 3.86, 3.86], [1.65, 3.17, 2.21], [0.54, 5.83, 1.43], [6.95, 9.43, 5.07], [5.24, 2.1, 9.13], [7.3, 8.24, 2.56], [4.66, 4.36, 10.44], [4.24, 0.33, 2.48], [9.41, 2.94, 6.61], [3.39, 5.24, 2.16], [4.8, 3.51, 6.45], [10.23, 7.94, 10.4], [7.37, 3.54, 9.41], [2.02, 8.5, 9.98], [9.54, 2.53, 1.27], [2.93, 6.78, 8.12], [2.1, 1.48, 8.64], [3.69, 0.35, 10.3], [4.37, 8.96, 8.95], [6.81, 3.02, 1.48], [9.02, 1.35, 4.25], [2.47, 8.68, 4.36], [6.73, 10.57, 7.76], [9.57, 6.94, 3.58], [8.27, 6.09, 9.3], [1.83, 0.31, 3.52], [4.06, 8.25, 1.05], [0.7, 7.74, 5.83], [2.3, 6.05, 10.48], [1.18, 5.42, 3.96], [6.89, 1.05, 3.01], [1.23, 1.05, 6.19], [2.13, 9.38, 6.92], [3.4, 3.7, 8.38], [7.12, 8.71, 9.48], [6.75, 1.61, 5.84], [9.5, 5.45, 6.15], [4.29, 1.37, 5.06], [10.63, 5.59, 8.67], [9.75, 2.7, 9.3], [5.49, 6.21, 8.64], [5.9, 6.74, 0.37], [1.22, 8.73, 1.64], [7.17, 3.76, 4.53], [5.98, 6.14, 2.83], [7.2, 4.58, 7.16], [6.45, 0.65, 0.34], [4.24, 2.49, 1.42], [4.11, 0.46, 7.5], [8.83, 0.27, 10.02], [1.62, 3.58, 10.49], [9.34, 10.26, 1.86], [4.16, 6.38, 5.12]], "Zr": [[8.05, 2.07, 10.6], [3.96, 7.26, 9.9], [10.64, 9.98, 0.42], [5.49, 10.62, 6.09], [5.48, 10.61, 9.38], [3.12, 4.94, 4.24], [3.06, 2.2, 6.8], [3.02, 9.36, 2.54], [8.36, 2.95, 3.01], [5.29, 4.5, 1.62], [5.73, 7.72, 4.76], [5.55, 4.11, 8.39], [8.19, 10.19, 3.42], [8.94, 4.3, 8.29], [9.54, 7.6, 5.51], [3.04, 1.89, 3.22], [1.89, 5.06, 8.45], [2.46, 10.05, 8.8], [2.75, 7.52, 6.23], [0.43, 4.15, 5.54], [0.1, 1.52, 7.94], [1.06, 9.97, 5.18], [8.53, 9.8, 8.42], [3.48, 2.38, 10.12]]}}, "density": {"method": "The volume that VASP's r²SCAN+rVV10 gave after the learned potential's quench.", "known_error": "It was 4% from the measured density (root mean square) in 45 oxide glasses and dense films.", "g_per_cm3": 4.84}, "thermal_conductivity": {"method": "Calculated by the harmonic theory of Allen and Feldman, in r²SCAN+rVV10 without spin, by our plane-wave PAW DFT code. That relaxed the cell's atoms again at its volume, to 0.003 eV/Å, and found its force constants by perturbation theory, at 500 eV and Γ. They were interpolated to 4×4×4 wavevectors, with the long-ranged forces of the Born charges. A mode's diffusivity sums its couplings to the others by the heat flux, and we gave that sum's delta function a Gaussian's standard deviation of 1.2 meV, which is four spacings of the lower half of the modes. The modes have Bose–Einstein statistics, and the structure is frozen at every temperature. Anharmonicity, the long free paths of sound waves, any electrons' heat and a film's interfaces are left out.", "known_error": "It usually reads low, and it failed its check on films. For about 55 bulk oxide glasses at room temperature, it gave a median 0.8 of the measured value, and 0.65 to 1.1 for eight in ten. About a quarter of those were measured as diffusivities, which we multiplied by our own heat capacities. For 19 oxide and nitride films the median was 0.8 too, but that range was 0.5 to 1.6, and it predicted the changes between one laboratory's films no better than assuming none. In–Zn and In–Ga–Zn oxides read 0.45 to 0.75, and no oxide of Hf or Zr could be checked. Other temperatures are nearly unchecked, and the cold values can be much lower still, as Si₃N₄'s was at 100 K.", "at_300_k_w_per_m_k": 1.08, "along_x_y_and_z_at_300_k_w_per_m_k": [1.12, 1.08, 1.03], "by_temperature_w_per_m_k": {"100 K": 0.485, "150 K": 0.709, "200 K": 0.874, "250 K": 0.992, "300 K": 1.08, "400 K": 1.18, "500 K": 1.24, "600 K": 1.28}}, "dielectric_response": {"method": "Perturbation theory in r²SCAN+rVV10 by our DFT code, on a shifted 2×2×2 mesh, with the ions' part from the harmonic modes at Γ. One soft mode can dominate that part in a cell.", "known_error": "These weren't themselves checked against measurements. In 356 oxide cells both constants were a median 2% above those of a method in VASP, whose static constant erred by about 25% against measured oxides. That one was 1.6 to 1.8 times too high for five of nine films with much La or Zr, and only 0.4 to 0.6 of the four highest measured constants, those of Nb₂O₅, SrTa₂O₆, LaLuO₃ and a bismuth borate.", "electronic_dielectric_constant": 4.14, "static_dielectric_constant": 16.8, "mean_born_charges_e": {"Al": 2.97, "O": -2.36, "Zr": 5.0}}, "run_times": ["r²SCAN+rVV10 relaxation, perturbation theory with a field and Allen–Feldman sums in our DFT code (102 atoms): 530 s on 16 vCPUs (AMD EPYC)."]}